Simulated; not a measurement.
{"formula": "C20H8O6", "space_group": "I4_1md", "property": "relaxed structure and formation energy", "method": {"name": "r²SCAN+rVV10", "program": "dft", "known_error": "On molecular and organic crystals with hydrogen in our tests, none with a Hubbard U, it put 14 formation energies 0.1 eV per atom below their measured enthalpies, and made volumes 5% too small, on average. Its competing phases and elements may have used any of our builds. Put on one zero, their energies agreed within 0.13 meV per atom in nine of ten, but about one magnetic run in fifty ended in another state."}, "notes": ["The hull is built from a list of measured and predicted phases of these elements, in the same method. Most of those were relaxed by a learned potential and then loosely by DFT, which in a few left the potential's cell as it was.", "The formation energy leaves out zero-point energy, which matters with so much hydrogen.", "The cohesive energy is relative to free atoms, and not to free molecules.", "An organic compound can lie far above the hull and still keep, since its bonds change only over high barriers.", "The groups are judged by their atoms' distances, and leave out bonds to metals.", "A label such as C1 counts that element's sites, in the structure's order.", "The formation energy is relative to graphite, H₂ molecules and O₂ molecules.", "Our list of phases has no other structure of this formula, so none was compared."], "caution": "Some of these results are doubtful; see the notes after them.", "values": {"formation_energy_eV_per_atom": -0.125, "energy_above_hull_meV_per_atom": 374, "cohesive_energy_eV_per_atom": 5.71, "band_gap_eV": 1.68, "gap_is_direct": false, "least_direct_gap_eV": 1.7, "density_g_per_cm3": 1.61, "volume_Å3_per_atom": 10.45, "magnetic_order": "none", "covalent_groups_of_non_metals_per_formula_unit": {"C20H8O6": 1}, "dimensions_of_bonding": 0, "is_polar": true, "nearest_neighbours_Å": {"C–H": 1.08, "C–O": 1.22, "C–C": 1.34}, "neighbours": {"C1 and C5": "1 H at 1.08 to 1.09 Å and 2 C at 1.34 to 1.48 Å (C–C–C 121 to 122°)", "C2 and C6": "3 C at 1.34 to 1.52 Å", "C3": "1 H at 1.09 Å and 3 C at 1.52 Å", "C4 and C7": "1 O at 1.22 Å and 2 C at 1.47 to 1.48 Å", "H1, H2 and H3": "1 C at 1.08 to 1.09 Å", "O1 and O2": "1 C at 1.22 Å"}, "lowest_mixture_of_other_formulas": [{"formula": "C", "share_of_atoms": 0.559}, {"formula": "H2O", "space_group": "R-3", "share_of_atoms": 0.353, "formation_energy_eV_per_atom": -1.067, "structure_is_from": "the Materials Project"}, {"formula": "CO2", "space_group": "Pa-3", "share_of_atoms": 0.088, "formation_energy_eV_per_atom": -1.384, "structure_is_from": "the Materials Project"}], "energy_above_that_mixture_meV_per_atom": 374}, "structure": {"cell": {"a": 10.635, "c": 12.569}, "sites": [["C", "8b", 0, 0.0629, 0], ["C", "8b", 0, 0.0631, 0.1985], ["C", "8b", 0, 0.1222, 0.3084], ["C", "8b", 0, 0.1363, 0.0995], ["C", "16c", 0.063, 0.1862, 0.717], ["C", "16c", 0.0633, 0.3876, 0.6139], ["C", "16c", 0.1356, 0.2922, 0.6716], ["H", "8b", 0, 0.1175, 0.9273], ["H", "8b", 0, 0.2243, 0.308], ["H", "16c", 0.1191, 0.1133, 0.7546], ["O", "8b", 0, 0.2513, 0.0988], ["O", "16c", 0.1991, 0.2492, 0.4357]], "relaxed_in": "r²SCAN+rVV10", "before_relaxation": {"source": "a measured one from the Crystallography Open Database", "space_group": "I4_1md", "cell": {"a": 10.85, "c": 12.748}, "sites": [["C", "8b", 0, 0.0614, 0], ["C", "8b", 0, 0.0616, 0.195], ["C", "8b", 0, 0.1196, 0.3038], ["C", "8b", 0, 0.1336, 0.0969], ["C", "16c", 0.061, 0.1937, 0.7129], ["C", "16c", 0.0617, 0.3895, 0.6092], ["C", "16c", 0.1333, 0.2953, 0.6658], ["H", "8b", 0, 0.1027, 0.9361], ["H", "8b", 0, 0.2099, 0.3037], ["H", "16c", 0.1026, 0.1279, 0.7434], ["O", "8b", 0, 0.2461, 0.0954], ["O", "16c", 0.1972, 0.2441, 0.4271]]}}, "measured": ["Measured at 304 K: a = 10.850 Å and c = 12.748 Å (Kwon et al., Journal of Materials Chemistry A, 2018; COD 7236668). The relaxed volume is 5.3% smaller. In the measured cell, the relaxed fractional coordinates put every atom but H within 0.09 Å of its measured place, and every H within 0.26 Å. A measured place of H is often rough, above all where it was found with X-rays, which hardly see H and put it too near the atom that it is bonded to."], "notes_on_the_results": {"notes": ["DFT reaches this structure both by itself and after a learned potential has taken the relaxation's first steps. No distortion of lower symmetry was looked for, except any that an order of spins or orbitals brings, so the crystal may be unstable against one.", "Its volume ends 5% smaller than in the measured structure from which it began. The calculation leaves out thermal and zero-point expansion.", "The strongest bonds, judged by their lengths, form separate C₂₀H₈O₆ groups, and the shortest contact between those is H–O at 2.18 Å. Between atoms other than H it is O–O at 2.94 Å.", "No moments survive from a start with parallel spins.", "The band gap is indirect, from the zone-boundary point k = (0.5, 0, 0.5) to a point near k = (0.28, 0.28, 0). The least direct gap lies at the zone-boundary point k = (0.5, 0, 0.5). Here k is in the reciprocal axes of the conventional cell.", "In our tests on crystals of molecules, so narrow a gap in r²SCAN+rVV10 was typically 25 to 40% narrower than HSE06's, which may itself be too narrow."]}, "run_times": {"relaxation_and_ground_state": ["The learned potential PET-MAD, first guess at the structure, which DFT may not use (68 atoms): 26 s on 4 vCPUs (AMD EPYC).", "r²SCAN+rVV10 single point, 2 runs (68 atoms, 16 k-points, spin-polarised): 27 to 31 s each on 16 vCPUs (Intel Xeon).", "r²SCAN+rVV10 relaxation, 4 runs (68 atoms): from 10 s (2×2×2 k-mesh, 8 steps) to 44 s (16 k-points, 11 steps) on 16 vCPUs, summing to 1.7 min.", "r²SCAN+rVV10 single point with band energies, 3 runs (68 atoms, 16 k-points): from 16 s (bands at 26 k-points) to 47 s (bands at 15 k-points) on 16 vCPUs, summing to 96 s.", "Together these used 71 vCPU-minutes."]}}